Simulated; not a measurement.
{"formula": "AuSb2O6", "space_group": "P4_2/mnm", "property": "Bader charges", "method": {"name": "r²SCAN, with Bader's analysis of the density", "program": "our DFT code", "known_error": "In our tests on over 100 crystals, our DFT code's and VASP's mean charges of an element differed by 0.01 e in the median, and by about 0.3 e at most, in perchlorates, where our DFT code's match a calculation with all the electrons."}, "notes": ["Sites are numbered by element in the order of the structure's list, and are given only where an element's atoms differ by 0.05 e or more.", "A Bader charge is not an oxidation state: in a salt it's usually smaller, and in an alloy it also counts how the atoms share the space.", "Our own script averages the atoms' charges, and gives any maximum of the density on a bond between two like atoms of a non-metal or metalloid to those atoms.", "Electrons between the atoms, as in an electride, count as an atom's unless the density has a maximum there.", "The values leave out spin–orbit coupling.", "The remaining notes are on the crystal's structure and ground state.", "Without a U, r²SCAN can turn an insulating oxide or halide with moments into a metal.", "r²SCAN can give a metal moments that are too large, or that the real one lacks, and can choose the wrong order."], "structure": {"cell": {"a": 4.761, "c": 9.802}, "sites": [["Au", "2a", 0, 0, 0], ["Sb", "4e", 0, 0, 0.3317], ["O", "4f", 0.3189, 0.3189, 0], ["O", "8j", 0.2917, 0.2917, 0.3137]], "relaxed_in": "r²SCAN", "starting_structure": "a calculated one from the Alexandria database"}, "values": {"mean_charges_e": {"Au": 1.07, "Sb": 3.05, "O": -1.2}, "charges_of_unlike_sites_e": {"O1": -1.15, "O2": -1.22}, "mean_basin_volumes_Å3": {"Au": 16.5, "Sb": 9.4, "O": 12.6}}, "ground_state": {"method": "r²SCAN", "program": "our DFT code", "energy_above_hull_meV_per_atom": 109, "magnetic_order": "antiferromagnetic"}, "notes_on_the_results": {"notes": ["The remaining notes are on the crystal's structure and ground state.", "Another structure of this formula, one built by analogy with a form of CuSb₂O₆, in space group P2_1/c, lies 13 meV per atom below the crystal."]}, "run_times": {"this_property": ["Our DFT code, r²SCAN single point with Bader charges (36 atoms, 192 k-points, spin-polarised): 80 s on 16 vCPUs (AMD EPYC)."]}}